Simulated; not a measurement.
{"formula": "La2AgCuO2Te2", "space_group": "P-4m2", "property": "second-order optical susceptibility", "method": {"name": "r²SCAN perturbation theory to third order, for the electrons at low frequency with the ions held", "program": "The DFT code for the response for the crystal's structure, with our own scripts for the figures over directions", "known_error": "In our tests on 17 crystals with gaps over 1.5 eV in r²SCAN, a main entry was typically 15% from the one measured with infrared light and at worst 3 times it, in NaNO₂, and small entries were far rougher."}, "notes": ["The response has local fields but no excitons, and keeps r²SCAN's own gap, which is about 1.9 eV on its k-mesh, though a mesh can miss the band edges.", "d is half of χ⁽²⁾, in Voigt's notation with x, y and z along a, b and c. Symmetry, and Kleinman's at low frequency, gives the entries that aren't listed, and all change sign in the inverted crystal.", "A powder's d is Kurtz and Perry's root mean square over orientations, which ignores phase matching. The largest d is a size, without its sign.", "Copper's filled 3d levels lie too high in r²SCAN, which often makes the gap far too narrow, so the electrons' response may be several times too large.", "The values leave out spin–orbit coupling.", "The remaining notes are on the crystal's structure and ground state.", "r²SCAN puts Cu's and Ag's filled d levels too high, so such a compound's gap is typically 0.6 to 1.1 eV too narrow, and can close.", "With spin–orbit coupling a gap in r²SCAN is usually too narrow, so it needn't be nearer the real one than the gap without."], "values": {"powder_d_pm_per_V": 0.53, "largest_d_with_pump_and_harmonic_polarised_alike_pm_per_V": 0.72, "light_polarised_for_that_d": "at θ = 55° from z and φ = 0° from x", "d_pm_per_V": {"d31": -0.63}, "refractive_indices_for_light_polarised": {"across c": 2.811, "along c": 2.691}, "miller_ratio_pm_per_V": 0.002}, "structure": {"cell": {"a": 4.21, "c": 9.703}, "sites": [["Ag", "1a", 0, 0, 0], ["La", "2g", 0, 0.5, 0.3793], ["Cu", "1b", 0.5, 0.5, 0], ["O", "1c", 0.5, 0.5, 0.5], ["O", "1d", 0, 0, 0.5], ["Te", "2g", 0, 0.5, 0.8127]], "relaxed_in": "r²SCAN", "starting_structure": "a calculated one from the Open Quantum Materials Database"}, "ground_state": {"method": "r²SCAN", "program": "dft", "energy_above_hull_meV_per_atom": 29, "magnetic_order": "none"}, "notes_on_the_results": {"notes": ["Miller's ratio is the powder's d over the cube of the mean linear susceptibility. The run bounds its own numerical error at 0.01 pm/V in an entry of d, which leaves out the errors of the cutoff and the PAW data.", "The structure was relaxed with older ones."]}, "run_times": {"this_property": ["r²SCAN DFPT Raman tensors and χ⁽²⁾ with their ground state (8 atoms, 108 k-points, further k-points of its own for the field's response): 7.1 min on 16 vCPUs (Intel Xeon)."]}}